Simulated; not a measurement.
{"formula": "Mg5In", "space_group": "P-62m", "property": "relaxed structure and formation energy", "method": {"name": "r²SCAN", "program": "dft", "known_error": "On alloys and other crystals with few anions or none in our tests, it missed measured formation enthalpies by 0.05 eV per atom and volumes by 1.5% on average. Its competing phases and elements may have used any of our builds. Put on one zero, their energies agreed within 0.13 meV per atom in nine of ten, but about one magnetic run in fifty ended in another state."}, "notes": ["A learned potential took the relaxation's first steps, and DFT finished it. No distortion of lower symmetry was looked for, except any that an order of spins or orbitals brings, so the crystal may be unstable against one.", "The hull is built from a list of measured and predicted phases of these elements, in the same method. Most of those were relaxed by a learned potential and then loosely by DFT, which in a few left the potential's cell as it was.", "The states at the Fermi level are averaged over about 0.1 eV.", "A label such as Mg1 counts that element's sites, in the structure's order.", "The formation energy is relative to hcp Mg and tetragonal In.", "The relaxed crystal is itself among the listed phases, one from the Materials Project."], "structure": {"cell": {"a": 5.503, "c": 5.141}, "sites": [["Mg", "2c", "1/3", "2/3", 0], ["Mg", "3g", 0.3316, 0, 0.5], ["In", "1a", 0, 0, 0]], "relaxed_in": "r²SCAN", "before_relaxation": {"source": "a calculated one from the Open Quantum Materials Database", "space_group": "P-62m", "cell": {"a": 5.514, "c": 5.167}, "sites": [["Mg", "2c", "1/3", "2/3", 0], ["Mg", "3g", 0.3337, 0, 0.5], ["In", "1a", 0, 0, 0]]}}, "values": {"formation_energy_eV_per_atom": -0.057, "energy_above_hull_meV_per_atom": 17, "cohesive_energy_eV_per_atom": 1.88, "band_gap_eV": 0.0, "states_at_fermi_level_per_eV_per_atom": 0.46, "unenhanced_sommerfeld_coefficient_mJ_per_K2_per_mol_of_atoms": 1.09, "density_g_per_cm3": 2.91, "volume_Å3_per_atom": 22.47, "magnetic_order": "none", "dimensions_of_bonding": 3, "is_polar": false, "nearest_neighbours_Å": {"Mg–In": 3.15, "Mg–Mg": 3.16}, "neighbours": {"Mg1": "9 Mg (6 at 3.16 and 3 at 3.18 Å) and 3 In at 3.18 Å [anticuboctahedron]", "Mg2": "2 In at 3.15 Å and 10 Mg (6 at 3.16 and 4 at 3.19 Å) [anticuboctahedron]", "In": "12 Mg (6 at 3.15 and 6 at 3.18 Å) [anticuboctahedron]"}, "lowest_mixture_of_other_formulas": [{"formula": "Mg3In", "space_group": "Pm-3m", "share_of_atoms": 0.667, "formation_energy_eV_per_atom": -0.111, "structure_is_from": "the Materials Project"}, {"formula": "Mg", "share_of_atoms": 0.333}], "energy_above_that_mixture_meV_per_atom": 17}, "notes_on_the_results": {"notes": ["Another structure of this formula, one from the Materials Project in space group R32, lies 3 meV per atom above the crystal, which counts as a tie, and has nearly the same volume.", "No moments survive from a start with parallel spins."]}, "run_times": {"relaxation_and_ground_state": ["The learned potential PET-MAD, first guess at the structure, which DFT may not use (6 atoms): 12 s on 4 vCPUs (AMD EPYC).", "r²SCAN single point, 4 runs (6 atoms): from 6 s (810 k-points) to 17 s (7×7×7 k-mesh, spin-polarised, light settings) on 4 vCPUs, summing to 49 s.", "r²SCAN relaxation (6 atoms, 392 k-points, 6 steps): 17 s on 4 vCPUs (Intel Xeon).", "r²SCAN relaxation (6 atoms, 810 k-points, 7 steps): 11 s on 16 vCPUs (Intel Xeon).", "r²SCAN single point with band energies (6 atoms, 392 k-points, bands at 147 k-points): 37 s on 4 vCPUs (Intel Xeon).", "Together these used 11 vCPU-minutes."]}}